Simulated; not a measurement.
{"property": "core-level binding energies and their shifts (XPS)", "surface": "bare Mo(110)", "species": "BuPO3H2 (butylphosphonic acid), adsorbed whole. 1 of its O is bonded to 2 Mo of the surface.", "structure_from": "r²SCAN+rVV10 in our DFT code relaxed it, after a search with a learned potential. It's the lowest structure found in which the adsorbate stays whole, and its reactions, which may lead lower, weren't searched for. In that functional it lies at -2.05 eV from the clean slab and the free adsorbate.", "series": ["Core levels after adsorption of butyl compounds, BuX, on bare Mo(110), changing the head group X", "Core levels after adsorption of BuPO3H2 on the close-packed faces of bare metals, changing the metal", "Core levels after adsorption of BuPO3H2 on the metals, nitrides and oxides that meet in selective deposition, changing the surface"], "slab": "The slab was cut from the bulk crystal, with 4 atomic layers. The lowest 2 are held at the bulk's places. Its pattern was then repeated in a wider cell. Here its cell has 88 Mo, 4 C, P, 3 O and 11 H in all, on 1.54 nm², which makes 0.65 of the added species per nm².", "definition": "A binding energy is the energy that takes one electron out of that atom's core shell, with the other electrons relaxed and the nuclei held, as in the main line of an X-ray photoelectron spectrum (XPS). It counts from the Fermi level. For a shift from a gas, the clean face's work function is added. A shift is this line less the other, so that a positive one is a higher binding energy. Its initial-state part is the change in the depth of the shell's Kohn–Sham level without a hole, and its final-state part is the rest, which is negative where the hole is better screened. Satellites, multiplets and vibrations are left out.", "method": "Plane-wave PAW DFT in VASP 6.6.1, in r²SCAN, RPBE and PBEsol, all on that one structure, with a cutoff of 450 eV, real-space projectors, Gaussian smearing of 0.15 eV, a shifted 3×3 mesh, and the Coulomb kernel cut off across the vacuum. The PAW files are Mo_sv, C, P_GW, O and H. Each energy is the difference of two self-consistent total energies, with and without the hole (ΔSCF). The hole is spherical and has no spin, and the rest of the core is frozen. The runs have no spin. The electron goes to the Fermi level. Our own classical correction, for a charge and its mirror image with the calculated dipole, takes out the repulsion of the hole's periodic images. Charges are Bader's, from critic2, and count the hole's own. They're only a rough guide to a shift, since a hole makes its atom's basin swell, and the border between two atoms of one element moves easily. So a species' gain of Bader electrons overstates what the hole draws from the slab, most of all where its atom is bonded to the surface. A bond here is a distance within about 0.4 Å of the sum of two covalent radii.", "scale": "The calculation gives only differences, so each functional is made to match one measured line of each element, which no shift depends on: P 2p3/2 at 137.04 eV in PH3 gas (our estimate from the 136.87 eV of Perry et al., 1974, on a later calibration); O 1s at 539.9 eV in H2O gas (as given by Ozaki et al., 2016); C 1s at 290.84 eV in CH4 gas (as given by Wang and Chong, 2025); Mo 3d5/2 at 227.9 eV from the Fermi level in molybdenum (as given by the X-Ray Data Booklet).", "known_errors": "Our lab check was on faces of metals, clean and with atoms or small molecules. r²SCAN missed 19 measured shifts of the substrate's own top atoms by 0.07 eV on average, or 20% of their mean size (RPBE by 0.06 eV and PBEsol by 0.06 eV), and by 0.1 at most, and had the right sign in 15 of the 15 of 0.2 eV or more. It missed 34 binding energies by 0.20 eV on average, or 0.05% (RPBE by 0.26 eV and PBEsol by 0.27 eV), and by 0.7 at most. In a change of those from one species or surface to another it missed by 0.29 eV, or 23% of the changes' mean size. That met our own marks. It had no case like this one, with such a species on this sort of substrate, so these values' errors may be larger. On the molecules by which we chose the PAW files, r²SCAN's shifts differed on average from those of all-electron PySCF, whose whole core relaxes, by 0.25 eV for P (7%; 6 molecules; 0.10 eV in the final-state part alone), 0.03 eV for O (2%; 8 molecules; 0.05 eV in the final-state part alone), 0.05 eV for C (1%; 10 molecules; 0.03 eV in the final-state part alone) and 0.17 eV for Mo (3%; 4 molecules; 0.04 eV in the final-state part alone). In tests on Al, Cu or Ru, a line moved by 0.02 eV on average and 0.07 at most with the holes twice as far apart, at the same coverage (6 holes, in PBEsol); by 0.01 eV on average and 0.02 at most with a finer k-mesh (6 holes, in PBEsol); by 0.04 eV on average and 0.14 at most with a cutoff of 600 eV and exact projectors (6 holes, in r²SCAN). At the top of a tall species the holes' distance moved one by 0.11 eV. No thicker slab of a metal was tested. No shift of a surface species from a free molecule was checked against measurements, and such a one also has the error of the face's vacuum level. The lines are for this coverage, and include the field of the species in the other cells. In three PBEsol tests outside metals, a quarter of the coverage moved a line by 0.14 to 0.37 eV, or 14 to 27% of the species' change to the vacuum level. A line also depends on its structure: bonds 0.02 Å shorter moved one molecule's Hf 4f by 0.22 eV.", "substrate": {"about": "Its own lines are of a hole in a supercell of 64 atoms of the bulk crystal, at the slab's calculated lattice. The scales' crystals have lattices of their own, so even a pure metal's line can differ a little from the one that sets its scale.", "binding_energy_eV": {"Mo 3d5/2": {"r²SCAN": 227.9, "RPBE": 227.9, "PBEsol": 227.9}}, "clean_face's_work_function_eV": {"r²SCAN": 4.63, "RPBE": 4.45, "PBEsol": 4.74}, "work_function_with_the_species_in_r²SCAN_eV": 3.85}, "lines": [{"line": "P 2p3/2", "atom": "P1", "which_is": "P in BuPO3H2, bonded to 3 O and C", "atoms_like_it_with_itself": 1, "bond_lengths_ang": {"O": [1.53, 1.56, 1.56], "C": [1.77]}, "height_over_the_clean_face's_outermost_heavy_atom_ang": 3.2, "binding_energy_eV": {"r²SCAN": 134.44, "RPBE": 134.21, "PBEsol": 134.09}, "shifts": [{"from": "free BuPO3H2's P bonded to 3 O and C", "eV": {"r²SCAN": -0.18, "RPBE": -0.33, "PBEsol": -0.2}, "initial-state_part_in_r²SCAN_eV": 2.13, "final-state_part_in_r²SCAN_eV": -2.31}], "in_r²SCAN": {"bader_charge_without_and_with_the_hole_e": [3.47, 2.71], "species'_gain_of_bader_electrons_with_the_hole": 0.52, "correction_for_the_hole's_images_already_included_eV": -0.03}}, {"line": "O 1s", "atom": "O2", "which_is": "O in BuPO3H2, bonded to P, and to 2 Mo of the surface", "atoms_like_it_with_itself": 1, "bond_lengths_ang": {"P": [1.53], "surface Mo": [2.25, 2.25]}, "height_over_the_clean_face's_outermost_heavy_atom_ang": 1.8, "binding_energy_eV": {"r²SCAN": 532.39, "RPBE": 532.31, "PBEsol": 532.45}, "shifts": [{"from": "free BuPO3H2's O bonded to P", "eV": {"r²SCAN": 0.31, "RPBE": 0.15, "PBEsol": 0.37}, "initial-state_part_in_r²SCAN_eV": 3.17, "final-state_part_in_r²SCAN_eV": -2.86}], "in_r²SCAN": {"bader_charge_without_and_with_the_hole_e": [-1.51, -0.92], "species'_gain_of_bader_electrons_with_the_hole": 0.41, "correction_for_the_hole's_images_already_included_eV": -0.01}}, {"line": "C 1s", "atom": "C3", "which_is": "C in BuPO3H2, bonded to 2 H, C and P", "atoms_like_it_with_itself": 1, "bond_lengths_ang": {"H": [1.09, 1.09], "C": [1.54], "P": [1.77]}, "height_over_the_clean_face's_outermost_heavy_atom_ang": 4.5, "doubt": "The hole draws much of an electron from the slab, although it lies over 4 Å above the surface. That state may be weak in a spectrum, whose main line would then lie higher.", "binding_energy_eV": {"r²SCAN": 286.1, "RPBE": 286.12, "PBEsol": 286.06}, "shifts": [{"from": "free BuPO3H2's C bonded to 2 H, C and P", "eV": {"r²SCAN": -0.12, "RPBE": -0.22, "PBEsol": -0.12}, "initial-state_part_in_r²SCAN_eV": 1.47, "final-state_part_in_r²SCAN_eV": -1.59}], "in_r²SCAN": {"bader_charge_without_and_with_the_hole_e": [-0.67, -1.4], "species'_gain_of_bader_electrons_with_the_hole": 0.41, "correction_for_the_hole's_images_already_included_eV": -0.12}}, {"line": "O 1s", "atom": "O4", "which_is": "O in BuPO3H2, bonded to H and P", "atoms_like_it_with_itself": 2, "bond_lengths_ang": {"H": [1.0], "P": [1.56]}, "height_over_the_clean_face's_outermost_heavy_atom_ang": 3.3, "binding_energy_eV": {"r²SCAN": 533.27, "RPBE": 533.17, "PBEsol": 533.18}, "shifts": [{"from": "free BuPO3H2's O bonded to H and P", "eV": {"r²SCAN": -1.58, "RPBE": -1.69, "PBEsol": -1.52}, "initial-state_part_in_r²SCAN_eV": 1.29, "final-state_part_in_r²SCAN_eV": -2.87}], "in_r²SCAN": {"bader_charge_without_and_with_the_hole_e": [-1.45, -0.96], "species'_gain_of_bader_electrons_with_the_hole": 0.65, "correction_for_the_hole's_images_already_included_eV": -0.03}}, {"line": "C 1s", "atom": "C5", "which_is": "C in BuPO3H2, bonded to 2 H and 2 C", "atoms_like_it_with_itself": 1, "bond_lengths_ang": {"H": [1.1, 1.1], "C": [1.52, 1.53]}, "height_over_the_clean_face's_outermost_heavy_atom_ang": 3.6, "binding_energy_eV": {"r²SCAN": 284.95, "RPBE": 284.97, "PBEsol": 284.88}, "shifts": [{"from": "free BuPO3H2's C bonded to 2 H and 2 C (the one at 290.71 eV in r²SCAN, 1.52 and 1.52 Å from its heavy neighbours)", "eV": {"r²SCAN": -1.13, "RPBE": -1.24, "PBEsol": -1.15}, "initial-state_part_in_r²SCAN_eV": 0.97, "final-state_part_in_r²SCAN_eV": -2.1}], "in_r²SCAN": {"bader_charge_without_and_with_the_hole_e": [0.01, -1.09], "species'_gain_of_bader_electrons_with_the_hole": 0.33, "correction_for_the_hole's_images_already_included_eV": -0.07}}, {"line": "C 1s", "atom": "C6", "which_is": "C in BuPO3H2, bonded to 2 H and 2 C", "atoms_like_it_with_itself": 1, "bond_lengths_ang": {"H": [1.09, 1.09], "C": [1.53, 1.54]}, "height_over_the_clean_face's_outermost_heavy_atom_ang": 4.6, "binding_energy_eV": {"r²SCAN": 285.83, "RPBE": 285.89, "PBEsol": 285.77}, "shifts": [{"from": "free BuPO3H2's C bonded to 2 H and 2 C (the one at 290.77 eV in r²SCAN, 1.52 and 1.53 Å from its heavy neighbours)", "eV": {"r²SCAN": -0.31, "RPBE": -0.38, "PBEsol": -0.31}, "initial-state_part_in_r²SCAN_eV": 1.23, "final-state_part_in_r²SCAN_eV": -1.54}], "in_r²SCAN": {"bader_charge_without_and_with_the_hole_e": [0.03, -1.05], "species'_gain_of_bader_electrons_with_the_hole": 0.34, "correction_for_the_hole's_images_already_included_eV": -0.15}}, {"line": "C 1s", "atom": "C7", "which_is": "C in BuPO3H2, bonded to 3 H and C", "atoms_like_it_with_itself": 1, "bond_lengths_ang": {"H": [1.09, 1.09, 1.1], "C": [1.52]}, "height_over_the_clean_face's_outermost_heavy_atom_ang": 3.7, "binding_energy_eV": {"r²SCAN": 284.73, "RPBE": 284.77, "PBEsol": 284.65}, "shifts": [{"from": "free BuPO3H2's C bonded to 3 H and C", "eV": {"r²SCAN": -1.26, "RPBE": -1.37, "PBEsol": -1.26}, "initial-state_part_in_r²SCAN_eV": 0.75, "final-state_part_in_r²SCAN_eV": -2.01}], "in_r²SCAN": {"bader_charge_without_and_with_the_hole_e": [0.03, -1.12], "species'_gain_of_bader_electrons_with_the_hole": 0.3, "correction_for_the_hole's_images_already_included_eV": -0.08}}, {"line": "Mo 3d5/2", "atom": "Mo8", "which_is": "surface Mo bonded to 10 Mo, and to O of the species", "atoms_like_it_with_itself": 2, "bond_lengths_ang": {"Mo": "2.66 to 3.18", "species O": [2.25]}, "height_over_the_clean_face's_outermost_heavy_atom_ang": 0.1, "binding_energy_eV": {"r²SCAN": 227.77, "RPBE": 227.76, "PBEsol": 227.77}, "shifts": [{"from": "the substrate's own line", "eV": {"r²SCAN": -0.13, "RPBE": -0.14, "PBEsol": -0.12}, "initial-state_part_in_r²SCAN_eV": 0.03, "final-state_part_in_r²SCAN_eV": -0.16}], "in_r²SCAN": {"bader_charge_without_and_with_the_hole_e": [0.12, -0.31], "correction_for_the_hole's_images_already_included_eV": 0.0}}], "agreement_of_the_functionals": {"shifts_whose_sign_they_agree_on": 8, "shifts_whose_sign_they_disagree_on": 0, "their_mean_span": "0.12 eV, or 19% of the shifts' mean size"}, "clean_face's_top_atoms'_binding_energies_in_r²SCAN_eV": ["Mo bonded to 10 Mo, 0.0 Å deep: 227.71", "Mo bonded to 14 Mo, 2.1 Å deep: 228.03"], "structure": {"about": "In Å, with z along the outward normal. The atoms with lines are numbered, and the rest of the species and the slab's nearest atoms follow.", "cell_ang": [[12.963, 0.0, 0.0], [-6.1, 11.862, 0.0], [0.0, 0.0, 23.0]], "atoms": ["P1 0.00 0.00 0.00", "O2 0.63 -0.31 -1.36", "C3 0.94 -0.68 1.34", "O4 -1.44 -0.59 0.13", "C5 3.30 -0.98 0.36", "C6 2.42 -0.25 1.36", "C7 4.77 -0.61 0.51", "Mo8 0.78 1.06 -3.13", "O -0.01 1.55 0.24", "H 4.93 0.45 0.34", "H 5.14 -0.86 1.51", "H 5.38 -1.16 -0.22", "H 3.16 -2.06 0.46", "H 2.97 -0.72 -0.67", "H 2.80 -0.45 2.37", "H 2.49 0.83 1.21", "H 0.84 -1.77 1.27", "H 0.42 -0.37 2.26", "H -1.89 -0.76 -0.75", "H -0.15 2.07 -0.59", "Mo 0.26 -1.66 -3.12", "Mo 3.05 -1.12 -3.22", "Mo 1.85 -0.03 -5.31", "Mo 1.09 3.72 -3.17", "Mo 3.40 1.60 -3.20", "Mo -0.42 2.14 -5.32", "Mo -2.02 0.53 -3.23", "Mo -2.34 -2.17 -3.18", "Mo 5.69 -0.56 -3.18", "Mo 2.24 2.67 -5.32", "Mo -0.80 -0.57 -5.31", "Mo -1.57 3.21 -3.17"]}, "run_times": ["the ground state of a slab in VASP, in PBEsol and then RPBE and then r²SCAN (107 atoms): 5,660 s on 16 vCPUs (Intel Xeon).", "a core hole of a slab in VASP, in PBEsol and then RPBE and then r²SCAN, 8 runs (107 atoms): 5,767 to 9,265 s each on 16 vCPUs (AMD EPYC, Intel Xeon)."]}